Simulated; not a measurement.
{"formula": "CaZrV2O7", "space_group": "C2", "property": "band gap", "method": {"name": "HSE06, without phonons or spin–orbit coupling", "program": "dft", "known_error": "In our tests on seven magnetic oxides of Ti or V, HSE06's gap was 0.9 to 2.2 eV wider than the measured one."}, "notes": ["The least direct gap is taken within one spin.", "HSE06's band edges were sought on its k-mesh, at points where the ground state's bands lie at or near their edges, and where its own levels pointed to a narrower gap. So a place that symmetry doesn't fix is usually taken from those bands, and is only rough.", "HSE06 can hold up moments and open a false gap in a compound that is really a metal, as many with one d electron or a mixed valence are.", "Coordinates of k are in the reciprocal axes of the conventional cell.", "The remaining notes are on the crystal's structure and ground state.", "r²SCAN+U can choose the wrong magnetic order, or give one to a crystal that really has none.", "A U can give moments to a compound with one d electron that really has none, as it does the metal SrVO₃, and VO₂, whose ions really pair."], "caution": "The crystal's structure or ground state is in some doubt; see the notes after the results.", "structure": {"cell": {"a": 6.618, "b": 9.144, "c": 5.087, "beta": 100.35}, "sites": [["Ca", "2a", 0, 0, 0], ["Zr", "2a", 0, 0.6185, 0], ["V", "4c", 0.2434, 0.3058, 0.4042], ["O", "2b", 0, 0.2854, 0.5], ["O", "4c", 0.0838, 0.7973, 0.2754], ["O", "4c", 0.2049, 0.4712, 0.2105], ["O", "4c", 0.247, 0.6443, 0.7958]], "relaxed_in": "r²SCAN+U (U = 1 eV on V)", "starting_structure": "a calculated one from the Open Quantum Materials Database"}, "values": {"band_gap_eV": 2.31, "gap_type": "indirect", "valence_top_at": "zone-boundary point k = (0, 1, 0)", "conduction_bottom_at": "zone-boundary point k = (0.5, 0.5, 0)", "least_direct_gap_eV": 2.51, "least_direct_gap_at": "near k = (0.18, 0, −0.19)", "sizes_of_the_largest_moments_within_atomic_spheres_μB": {"V": 0.75}}, "ground_state": {"method": "r²SCAN+U", "program": "dft", "energy_above_hull_meV_per_atom": 92, "band_gap_eV": 0.76, "magnetic_order": "ferromagnetic", "kind_of_order_is_decided_in_this_method": false}, "notes_on_the_results": {"notes": ["Both edges belong to the majority spin.", "The remaining notes are on the crystal's structure and ground state.", "The crystal's relaxation moved far from the starting structure.", "The magnetic order is undecided, since the lowest states are too close to rank with confidence.", "The gap depends on the order: in r²SCAN+U and on the same k-points, another state, with opposed spins and no net moment, has a gap that is 0.23 eV wider."]}, "run_times": {"this_property": ["HSE06 single point with band energies (11 atoms, 48 k-points, bands at 6 k-points, spin-polarised): 22 s on 16 vCPUs (AMD EPYC)."]}}